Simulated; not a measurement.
{"material": "amorphous SiO₂/largely crystalline HfO₂ with an oxide layer of 75% Sc and 25% Ga", "family": "dipole layers between amorphous silica and largely crystalline hafnia", "design": {"dopant": "Ga", "codopant": "Sc", "share": 75}, "added_cations_1e14_per_cm2": {"Ga": 1.81, "Sc": 5.44}, "method": "Learned potentials made this structure. NEP89 quenched the two films, and PET-MAD relaxed them, and then, with every mass set to 25 u, melted the middle of the stack at 5000 K, held it at 3200 K for 4.5 ps, cooled it to 1400 K in 9 ps and then to 100 K, and relaxed it. r²SCAN at 500 eV (PAW, Γ point, dipole correction) then relaxed it for up to 12 steps, towards 0.12 eV/Å. Atoms tagged 0 stayed where the potentials put them, and those tagged 2 moved as one body. The undoped stacks' and crystalline oxides' values were calculated beforehand in the DFT code, with the same PAW files. A threshold shift is the vacuum step of a blank, which is the same stack with a layer of HfO₂, less this stack's.", "check_against_measurements": "This method missed its check: for six elements, differences between mean shifts were 0.32 V off, where 0.25 was allowed and predicting no change gives 0.44. That supports a large change's direction, and not its size. The other quantities are unchecked. No measured shift was compared for Ga. Measured with Sc alone, in other stacks: −0.05 V for a whole film of its oxide, with fixed charge taken out (Adachi et al., ECS Transactions 11(4), 157, 2007).", "limits": "There is no silicon channel, gate metal or fixed charge, and the layer was put at the interface by hand. The potentials have no explicit long-range electrostatics. PET-MAD's energies favour large dipoles more than r²SCAN's do, so it probably exaggerates differences between layers. The slab's free faces can set its gap. The melt's height is fixed by an assumed volume for each oxide, which the added thickness mostly repeats.", "note": "This is one small glass. Its step scatters from glass to glass by 0.6 to 1.2 V, depending on the layer, so only the mean of many is a prediction. A state's shares are as the DFT code divides it among the atoms, and another division would give other shares.", "zero_of_the_shifts": "The blank only adds HfO₂ to HfO₂, which should shift nothing, yet its vacuum step lies 0.26 ± 0.05 V from that of the stack with no layer, for an unknown cause. So the zero of these shifts is unsure by about that much, and those from the blank were mostly more negative than the measured ones. This layer's mean shift is negative from the blank and positive from the stack with no layer, so the calculation doesn't show which way it moves a threshold.", "threshold_shift_of_all_cells_V": {"mean": -0.206, "standard_error": 0.065, "cells": 125, "mean_from_the_stack_with_no_layer": 0.062}, "r2SCAN": {"vacuum_step_hafnia_less_silica_eV": -3.308, "slab_gap_eV": 3.087, "highest_filled_state_shares": {"Si": 0.03, "O": 0.96, "Hf": 0.0, "Sc": 0.0, "Ga": 0.01}, "lowest_empty_state_shares": {"Si": 0.01, "O": 0.43, "Hf": 0.4, "Sc": 0.05, "Ga": 0.11}, "threshold_shift_V": 1.615, "largest_force_left_eV_per_angstrom": 0.096, "dopants": {"Ga": {"effective_coordination_number": 4.34, "oxygen_bond_angstrom": 1.895, "share_of_its_oxygens_on_Si": 0.44, "share_of_its_oxygens_on_Hf": 0.44}, "Sc": {"effective_coordination_number": 4.65, "oxygen_bond_angstrom": 2.066, "share_of_its_oxygens_on_Si": 0.26, "share_of_its_oxygens_on_Hf": 0.7}}, "Si_O_Si_bridges": 40, "oxygens_on_one_Si": 16, "O_O_bonds": 0}, "structure_from_the_learned_potentials": {"cell_angstrom": [10.5, 10.5, 29.0], "elements": "Si O O O O O Si O O O O O Si Si O Si O O O Si O O O Si O Si Si Si O O Si Si O Si Si Si O O O Si Si O Si O O Si O O O O O Si O Si O O O O Si O Si O Si O O O O O O O O O O O O O O O Hf Hf O O O O O Hf Hf Hf Hf O O O O O O O Hf O Hf Hf O Hf O Hf Hf O O O O O Hf O O O O O O Hf O O O Hf O O Hf Hf O Hf O O Hf O Hf Hf O Hf O O O O O O Hf Hf Sc Sc Sc Sc O Sc O O O O O Ga Sc Ga O O O O O O", "tags": "11011111001111111000010010000111011000100000100000101010101000101110011111122212122121211121221121222221222111211212211212111112221221221112221111111111111111111111", "positions_angstrom": [[9.81, 1.03, 11.708], [0.014, 2.027, 12.817], [5.498, 1.942, 7.927], [1.635, 1.028, 16.504], [8.197, 1.054, 11.647], [4.969, 8.24, 12.511], [2.268, 6.55, 9.635], [1.332, 4.305, 12.708], [8.62, 5.064, 6.827], [3.021, 6.167, 8.133], [3.221, 8.635, 14.482], [4.883, 3.197, 12.253], [5.254, 2.99, 16.134], [1.475, 2.701, 12.96], [5.188, 9.973, 14.878], [7.216, 7.079, 15.344], [4.373, 5.685, 12.92], [2.45, 4.68, 5.924], [6.457, 4.384, 8.156], [3.416, 8.642, 6.388], [3.221, 0.674, 7.567], [8.284, 6.031, 9.307], [1.993, 8.897, 7.184], [6.089, 3.212, 7.104], [6.314, 8.853, 19.865], [8.752, 9.887, 7.449], [2.376, 6.126, 6.618], [6.188, 8.374, 7.939], [5.011, 3.895, 6.101], [3.952, 1.758, 10.051], [4.691, 6.776, 11.715], [4.204, 1.819, 11.665], [9.232, 0.253, 6.149], [5.287, 4.368, 13.286], [8.41, 5.194, 13.442], [0.744, 7.982, 7.71], [3.233, 3.182, 7.919], [9.786, 8.64, 7.621], [1.18, 7.698, 9.246], [7.53, 5.58, 7.943], [8.826, 3.444, 6.728], [0.48, 1.343, 7.767], [0.002, 1.269, 6.207], [3.533, 9.895, 5.358], [3.445, 6.964, 10.679], [3.462, 3.5, 6.32], [7.404, 2.807, 6.257], [4.726, 8.61, 7.321], [8.807, 0.345, 8.768], [3.287, 2.171, 5.413], [8.165, 3.577, 17.91], [3.953, 1.818, 8.468], [10.334, 10.048, 12.075], [2.821, 0.724, 5.96], [1.251, 5.599, 10.542], [9.991, 2.781, 5.8], [2.648, 1.872, 12.211], [9.069, 2.975, 8.27], [4.802, 8.516, 14.105], [6.768, 6.92, 7.521], [9.789, 1.638, 8.827], [0.836, 6.633, 6.78], [0.569, 5.569, 12.031], [7.237, 9.408, 7.275], [5.998, 6.229, 11.027], [10.372, 1.713, 10.316], [0.736, 6.937, 12.95], [3.229, 7.18, 5.707], [1.272, 0.677, 5.446], [8.248, 6.76, 14.064], [6.905, 4.642, 13.204], [6.299, 8.572, 9.542], [7.626, 9.83, 13.726], [0.577, 5.015, 19.221], [8.809, 1.732, 19.989], [10.032, 5.3, 23.593], [1.974, 5.306, 23.632], [7.543, 3.558, 21.824], [9.776, 3.452, 19.264], [0.826, 0.05, 23.213], [5.408, 3.776, 17.58], [10.069, 3.549, 21.636], [1.976, 8.799, 23.633], [9.084, 8.788, 19.973], [4.776, 5.312, 23.574], [7.161, 10.495, 15.463], [3.407, 8.804, 22.098], [8.599, 2.99, 15.989], [10.016, 6.768, 19.58], [9.44, 10.007, 17.797], [4.778, 1.811, 23.576], [1.176, 7.384, 18.787], [10.068, 7.052, 21.636], [4.817, 7.056, 21.616], [0.735, 2.062, 19.315], [6.672, 2.184, 15.748], [8.66, 5.307, 22.12], [1.851, 9.036, 16.45], [8.659, 1.808, 22.12], [0.827, 7.052, 23.215], [7.545, 7.059, 21.825], [6.068, 0.06, 23.208], [4.776, 8.809, 23.572], [10.144, 0.227, 19.561], [0.828, 3.551, 23.215], [2.288, 0.052, 21.815], [4.816, 3.555, 21.62], [10.421, 8.782, 14.805], [6.32, 7.222, 18.041], [3.533, 5.232, 19.912], [6.069, 3.558, 23.208], [2.558, 3.638, 17.642], [3.869, 10.256, 17.735], [7.216, 5.309, 23.637], [6.57, 10.435, 17.837], [2.291, 3.555, 21.818], [10.032, 8.808, 23.592], [3.308, 0.016, 15.811], [1.909, 2.66, 14.51], [1.978, 1.801, 23.632], [5.144, 0.59, 12.059], [6.069, 7.059, 23.205], [1.598, 5.794, 16.058], [3.669, 7.08, 18.023], [5.013, 7.049, 19.527], [2.488, 8.734, 18.319], [8.679, 5.196, 19.969], [3.408, 1.804, 22.101], [7.219, 1.811, 23.642], [7.541, 0.061, 21.826], [7.32, 5.406, 18.15], [7.216, 8.811, 23.638], [3.407, 5.307, 22.1], [5.167, 10.427, 19.371], [2.288, 7.054, 21.813], [8.659, 8.81, 22.119], [10.357, 3.262, 16.977], [6.006, 5.211, 19.664], [4.145, 1.814, 16.169], [4.816, 0.058, 21.619], [10.036, 1.801, 23.589], [10.067, 0.048, 21.633], [7.708, 8.757, 18.303], [1.478, 3.805, 16.011], [0.036, 10.25, 16.136], [2.285, 5.592, 18.312], [2.398, 1.665, 18.317], [9.506, 8.532, 12.925], [8.796, 6.925, 18.051], [6.898, 10.115, 11.772], [7.273, 5.667, 16.135], [3.792, 8.873, 19.956], [4.147, 1.902, 19.621], [1.533, 10.273, 19.144], [5.694, 7.383, 14.852], [4.766, 3.77, 19.518], [1.469, 7.525, 14.841], [7.365, 7.207, 10.329], [4.946, 3.977, 14.86], [8.084, 8.351, 11.55], [9.416, 5.328, 12.158], [9.121, 4.204, 14.532], [8.966, 1.045, 15.609], [7.631, 8.523, 16.111]]}, "structure_after_r2SCAN": {"cell_angstrom": [10.5, 10.5, 29.0], "elements": "Si O O O O O Si O O O O O Si Si O Si O O O Si O O O Si O Si Si Si O O Si Si O Si Si Si O O O Si Si O Si O O Si O O O O O Si O Si O O O O Si O Si O Si O O O O O O O O O O O O O O O Hf Hf O O O O O Hf Hf Hf Hf O O O O O O O Hf O Hf Hf O Hf O Hf Hf O O O O O Hf O O O O O O Hf O O O Hf O O Hf Hf O Hf O O Hf O Hf Hf O Hf O O O O O O Hf Hf Sc Sc Sc Sc O Sc O O O O O Ga Sc Ga O O O O O O", "tags": "11011111001111111000010010000111011000100000100000101010101000101110011111122212122121211121221121222221222111211212211212111112221221221112221111111111111111111111", "positions_angstrom": [[9.805, 0.723, 11.62], [0.07, 1.529, 12.854], [5.498, 1.942, 7.927], [1.626, 0.56, 16.184], [8.196, 0.765, 11.61], [5.02, 7.836, 12.386], [2.19, 6.435, 9.574], [1.315, 3.785, 12.198], [8.62, 5.064, 6.827], [3.021, 6.167, 8.133], [3.248, 8.112, 14.33], [4.862, 2.781, 12.226], [5.209, 2.492, 15.944], [1.498, 2.287, 12.777], [5.2, 9.479, 14.732], [7.242, 6.576, 15.162], [4.398, 5.294, 12.788], [2.45, 4.68, 5.924], [6.457, 4.384, 8.156], [3.416, 8.642, 6.388], [3.221, 0.674, 7.567], [8.33, 5.968, 9.283], [1.993, 8.897, 7.184], [6.089, 3.212, 7.104], [6.246, 8.288, 19.641], [8.752, 9.887, 7.449], [2.376, 6.126, 6.618], [6.188, 8.374, 7.939], [5.011, 3.895, 6.101], [3.929, 1.622, 10.026], [4.635, 6.411, 11.589], [4.197, 1.43, 11.606], [9.232, 0.253, 6.149], [5.297, 3.98, 13.186], [8.437, 4.76, 13.252], [0.744, 7.982, 7.71], [3.233, 3.182, 7.919], [9.786, 8.64, 7.621], [1.174, 7.662, 9.25], [7.53, 5.58, 7.943], [8.826, 3.444, 6.728], [0.48, 1.343, 7.767], [0.002, 1.269, 6.207], [3.533, 9.895, 5.358], [3.297, 6.706, 10.732], [3.462, 3.5, 6.32], [7.404, 2.807, 6.257], [4.726, 8.61, 7.321], [8.807, 0.345, 8.768], [3.287, 2.171, 5.413], [8.074, 3.028, 17.687], [3.953, 1.818, 8.468], [10.307, 9.699, 11.81], [2.821, 0.724, 5.96], [1.129, 5.384, 10.273], [9.991, 2.781, 5.8], [2.661, 1.327, 12.18], [9.069, 2.975, 8.27], [4.836, 8.028, 13.973], [6.768, 6.92, 7.521], [9.789, 1.638, 8.827], [0.836, 6.633, 6.78], [0.534, 5.134, 11.767], [7.237, 9.408, 7.275], [5.869, 5.921, 10.745], [10.347, 1.625, 10.34], [0.75, 6.416, 12.799], [3.229, 7.18, 5.707], [1.272, 0.677, 5.446], [8.281, 6.311, 13.892], [6.914, 4.237, 13.043], [6.311, 8.532, 9.562], [7.648, 9.442, 13.571], [0.506, 4.47, 18.987], [8.766, 1.179, 19.764], [9.982, 4.725, 23.36], [1.925, 4.731, 23.399], [7.493, 2.983, 21.591], [9.71, 2.892, 18.99], [0.777, -0.525, 22.98], [5.358, 3.241, 17.409], [10.019, 2.974, 21.403], [1.926, 8.224, 23.4], [9.027, 8.232, 19.753], [4.727, 4.737, 23.341], [7.169, 10.024, 15.29], [3.357, 8.229, 21.865], [8.535, 2.532, 15.742], [9.963, 6.214, 19.35], [9.403, 9.473, 17.576], [4.728, 1.236, 23.343], [1.144, 6.863, 18.635], [10.019, 6.477, 21.403], [4.768, 6.481, 21.383], [0.665, 1.512, 19.013], [6.625, 1.698, 15.544], [8.61, 4.732, 21.887], [1.811, 8.55, 16.235], [8.61, 1.232, 21.887], [0.777, 6.477, 22.982], [7.495, 6.484, 21.592], [6.018, -0.515, 22.975], [4.727, 8.234, 23.339], [10.113, -0.32, 19.322], [0.779, 2.976, 22.982], [2.239, -0.523, 21.582], [4.767, 2.98, 21.387], [10.434, 8.364, 14.565], [6.278, 6.673, 17.81], [3.476, 4.659, 19.698], [6.02, 2.984, 22.974], [2.484, 3.154, 17.395], [3.83, 9.733, 17.508], [7.167, 4.734, 23.404], [6.538, 9.913, 17.666], [2.242, 2.98, 21.585], [9.982, 8.233, 23.359], [3.294, -0.506, 15.579], [2.019, 2.55, 14.284], [1.929, 1.226, 23.399], [5.138, 0.186, 11.912], [6.02, 6.484, 22.972], [1.5, 5.396, 15.927], [3.623, 6.546, 17.802], [4.971, 6.522, 19.29], [2.437, 8.202, 18.085], [8.617, 4.639, 19.74], [3.358, 1.229, 21.868], [7.17, 1.236, 23.409], [7.491, -0.514, 21.593], [7.272, 4.863, 17.944], [7.167, 8.236, 23.405], [3.358, 4.732, 21.867], [5.116, 9.885, 19.14], [2.239, 6.48, 21.58], [8.609, 8.235, 21.886], [10.264, 2.75, 16.782], [5.952, 4.684, 19.466], [4.109, 1.311, 15.956], [4.766, -0.518, 21.386], [9.987, 1.226, 23.356], [10.018, -0.527, 21.4], [7.669, 8.216, 18.089], [1.343, 3.432, 15.822], [0.016, 9.8, 15.903], [2.234, 5.077, 18.127], [2.359, 1.161, 18.028], [9.525, 8.187, 12.709], [8.754, 6.383, 17.831], [6.904, 9.8, 11.555], [7.302, 5.141, 15.926], [3.728, 8.321, 19.731], [4.072, 1.357, 19.402], [1.502, 9.76, 18.896], [5.71, 6.876, 14.702], [4.727, 3.225, 19.283], [1.446, 7.054, 14.64], [7.243, 6.996, 10.26], [4.971, 3.586, 14.755], [8.015, 8.02, 11.502], [9.393, 4.89, 11.944], [9.18, 3.767, 14.327], [8.945, 0.6, 15.451], [7.64, 8.017, 15.925]]}, "run_times": ["melt and quench of 2 cells with the learned potential PET-MAD, 64 runs (164 atoms): 4,152 to 5,146 s each on 4 vCPUs (AMD EPYC).", "r²SCAN relaxation, 127 runs (164 atoms): 97 to 1,127 s each on 16 vCPUs (AMD EPYC, Intel Xeon).", "HSE06 single point, 4 runs (164 atoms): 407 to 981 s each on 16 vCPUs (AMD EPYC, Intel Xeon)."]}